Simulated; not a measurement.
{"formula": "Mn2AlSi", "space_group": "I4/mmm", "property": "shifts of the vibrations at Γ with pressure", "method": {"name": "harmonic modes at Γ, from force constants by displacements in r²SCAN, in cells with 2% less and more volume, with the shape and atoms relaxed, in the same magnetic order", "program": "The DFT code, with our own scripts for the modes and their slopes", "known_error": "In our only test on a metal, Sb, the slope was nearly twice the measured one, while in 14 insulators without moments, half of 62 measured slopes, all under 10 cm⁻¹ per GPa, were met within 0.4."}, "notes": ["A Grüneisen parameter is −d ln ν/d ln V, and a slope is that times the frequency over the bulk modulus, both at zero pressure and 0 K.", "In our tests, two codes' Grüneisen parameters differed by up to 0.15 for lines above 170 cm⁻¹, and mostly by up to 0.4 for those from 90 to 150, and none under 90 was compared. For a line near 90 cm⁻¹ that pressure softens fast, they were −5.9 and −4.4.", "In our tests on 20 non-magnetic metals in r²SCAN, 1.5 times the k-points along each axis changed the highest line's Grüneisen parameter by 3% or less in 18, and by 10 and 14% in the other two.", "The k-points can move a metal's low modes far: in our tests a denser mesh raised one by half in one metal, and made a large imaginary one real in another.", "The remaining notes are on the crystal's structure and ground state.", "r²SCAN can give a metal moments that are too large, or that the real one lacks, and can choose the wrong order."], "caution": "Some of these results are doubtful; see the notes after them.", "values": {"highest_mode_slope_cm-1_per_GPa": 5.2, "highest_mode_gruneisen_parameter": 1.66, "least_gruneisen_parameter_of_modes_from_50_cm-1": 1.0, "modes": [{"frequency_cm-1": 156, "symmetry": "B1g", "allowed_in": "Raman", "gruneisen_parameter": 1.0, "slope_cm-1_per_GPa": 1.3, "kinetic_energy_and_motion": "Mn 100%"}, {"frequency_cm-1": 261, "symmetry": "Eu", "allowed_in": "infrared", "gruneisen_parameter": 1.65, "slope_cm-1_per_GPa": 3.6, "kinetic_energy_and_motion": "Si 51%, Mn 32%, Al 17%; stretches Mn–Si"}, {"frequency_cm-1": 281, "symmetry": "Eg", "allowed_in": "Raman", "gruneisen_parameter": 1.64, "slope_cm-1_per_GPa": 3.9, "kinetic_energy_and_motion": "Mn 100%"}, {"frequency_cm-1": 295, "symmetry": "A2u", "allowed_in": "infrared", "gruneisen_parameter": 1.57, "slope_cm-1_per_GPa": 3.9, "kinetic_energy_and_motion": "Si 77%, Al 17%; stretches Mn–Si"}, {"frequency_cm-1": 346, "symmetry": "Eu", "allowed_in": "infrared", "gruneisen_parameter": 1.68, "slope_cm-1_per_GPa": 4.9, "kinetic_energy_and_motion": "Al 66%, Si 32%"}, {"frequency_cm-1": 365, "symmetry": "A2u", "allowed_in": "infrared", "gruneisen_parameter": 1.66, "slope_cm-1_per_GPa": 5.2, "kinetic_energy_and_motion": "Al 67%, Mn 28%"}], "bulk_modulus_GPa": 118, "percent_change_of_axes_for_1_percent_of_volume": {"a": 0.31, "c": 0.39}}, "structure": {"cell": {"a": 3.781, "c": 7.2}, "sites": [["Mn", "4d", 0, 0.5, 0.25], ["Al", "2a", 0, 0, 0], ["Si", "2b", 0, 0, 0.5]], "relaxed_in": "r²SCAN", "starting_structure": "a calculated one from the Alexandria database"}, "ground_state": {"method": "r²SCAN", "program": "dft", "energy_above_hull_meV_per_atom": 33, "magnetic_order": "antiferromagnetic"}, "notes_on_the_results": {"notes": ["If it's really a metal, free electrons largely hide the infrared lines.", "In at least one of the cells the forces are far from proportional to the displacements, so these figures are rough.", "A separate calculation of its harmonic spectrum, by frozen waves, found no imaginary mode at its own wavevectors."]}, "run_times": {"this_property": ["r²SCAN relaxation in a fixed cell, 5 runs (8 atoms, 810 k-points, spin-polarised, 1 step): 6 to 10 s each on 16 vCPUs (AMD EPYC), summing to 40 s.", "r²SCAN finite-difference Γ-point phonons with their ground state, 3 runs (8 atoms, 810 k-points, spin-polarised): 3.9 to 13 min each on 16 vCPUs (Intel Xeon), summing to 21 min.", "Together these used 5.9 vCPU-hours."]}}